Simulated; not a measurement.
{"formula": "Ba2Pt4CuAs3", "space_group": "P-4m2", "property": "orbital make-up of the electronic states", "method": {"name": "r²SCAN, with Löwdin's projections of the states", "program": "our DFT code", "known_error": "In our tests on 61 crystals, our DFT code and VASP agreed within 0.05 eV on a centre and 1 point on a share nine times in ten, but another choice of orbitals often changes a share by 10 to 60% of itself, and typically moves a centre by 0.1 eV, or by 0.3 for an early metal's d and 0.7 for a metal's p."}, "notes": ["Our DFT code projects the states on free atoms' orbitals, made orthogonal by Löwdin's method, and our own script averages over energy, so counts and shares are approximate.", "A shell's centre is the mean energy of the middle 80% of its filled states, over all its element's atoms, and its marks are the means around their 10% and 90% points. Its count includes its share of the bonds, so a formally empty shell has one too.", "Energies are from the Fermi level, and states are counted down to −12 eV, or −17 for Ba 5p, As 4s and As 4p. A shell may have gaps between its marks, so its centre is a mean and needn't be a level. Weight in a distant band can pull a mark far out, and the centre too.", "Densities of states are of both spins, and are converged to about 5%, except beside narrow peaks and in dips. Those at the Fermi level are averaged over about 0.1 eV, so beside a steep edge they take in its tail.", "The rest of the states lies in shells that aren't named, such as most elements' outer s, or in no orbital, as between the atoms. Most metals' empty p shells aren't projected on, so their neighbours' counts and shares take in part of that weight.", "The empty d shell of Ba is projected on for the shares, and not for the counts.", "The d shell of Ba is wide enough to take in part of the neighbours' states, so its weight at the Fermi level can be too high.", "These states are calculated without spin–orbit coupling, which would split Ba 5p and Pt 5d."], "values": {"filled_shells": {"Ba 5p": {"electrons_per_atom": 6.0, "centre_eV": -13.1, "lower_mark_eV": -13.6, "upper_mark_eV": -11.2}, "Pt 5d": {"electrons_per_atom": 9.1, "centre_eV": -3.34, "lower_mark_eV": -5.2, "upper_mark_eV": -1.3}, "Cu 3d": {"electrons_per_atom": 9.8, "centre_eV": -2.42, "lower_mark_eV": -3.9, "upper_mark_eV": -1.3}, "As 4s": {"electrons_per_atom": 1.7, "centre_eV": -11.61, "lower_mark_eV": -13.5, "upper_mark_eV": -5.4}, "As 4p": {"electrons_per_atom": 3.8, "centre_eV": -4.08, "lower_mark_eV": -6.2, "upper_mark_eV": -0.7}}, "states_at_the_fermi_level_per_eV_per_atom": 0.46, "mean_states_per_eV_per_atom_in_ranges_from_the_fermi_level": {"−1.5 to 0 eV": 0.64, "−0.3 to 0 eV": 0.42, "0 to 0.3 eV": 0.5, "0 to 1.5 eV": 0.34}, "shares_at_the_fermi_level_percent": {"Pt 5d": 36, "As 4p": 30, "Ba 5d": 16, "Cu 3d": 3, "As 4s": 2, "the rest": 12}, "states_at_the_fermi_level_per_eV_per_atom_of_its_element": {"Ba 5d": 0.37, "Pt 5d": 0.42, "Cu 3d": 0.14, "As 4s": 0.038, "As 4p": 0.46}}, "structure": {"cell": {"a": 4.513, "c": 10.09}, "sites": [["Ba", "2g", 0, 0.5, 0.2563], ["Pt", "1a", 0, 0, 0], ["Pt", "1b", 0.5, 0.5, 0], ["Pt", "2g", 0, 0.5, 0.616], ["Cu", "1c", 0.5, 0.5, 0.5], ["As", "1d", 0, 0, 0.5], ["As", "2g", 0, 0.5, 0.8736]], "relaxed_in": "r²SCAN", "starting_structure": "a calculated one from the Alexandria database"}, "ground_state": {"method": "r²SCAN", "program": "our DFT code", "energy_above_hull_meV_per_atom": 88, "magnetic_order": "none"}, "notes_on_the_results": {"notes": ["Within 1.5 eV of the Fermi level the density of states, per eV and atom and averaged over about 0.1 eV, is highest (1.06) at the lower end of that range. Within 1.5 eV of the Fermi level it is lowest (0.24) at +1.30 eV."]}, "run_times": {"this_property": ["Our DFT code, r²SCAN single point with density of states, 2 runs (10 atoms, 256 k-points, 1,575-point k-mesh for the density of states): 40 to 41 s each on 16 vCPUs (AMD EPYC).", "Of these, the runs added for the analysis of the shells (methods run: r²SCAN) used 11 vCPU-minutes.", "Of these, the runs added for the analysis of the Fermi level (methods run: r²SCAN) used 11 vCPU-minutes.", "A calculation may also rest on runs that weren't added for it."]}}